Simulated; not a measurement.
{"formula": "CaB4O6F2", "space_group": "P-1", "property": "dielectric response", "method": {"name": "r²SCAN perturbation theory, at 0 K", "program": "dft", "known_error": "In our tests against measurements, in r²SCAN, electronic permittivities of main-group and closed-shell compounds were typically 4% too high (65 crystals), and static ones under 20 were 4% off (85, mostly measured at room temperature)."}, "notes": ["The indices and the reflectance, at normal incidence, hold well below the gap and above the vibrations, and the polarisability is by Clausius and Mossotti's relation. A single permittivity is a mean over directions, and the single index and the reflectance follow from the mean electronic permittivity. The principal indices are listed lowest first, and the birefringence is their spread.", "Tensors have x along a and y in the plane of a and b, and a Born tensor is that of the atom at its site's listed position, with a row for each direction of the field. An element's sites are numbered in the structure's order.", "The listed frequencies are harmonic, at Γ and transverse, with each degenerate set given once. Stability away from Γ wasn't calculated.", "The remaining notes are on the crystal's structure and ground state.", "The gap in r²SCAN is typically 20 to 30% too narrow, by our tests."], "values": {"static_permittivity": 5.12, "electronic_permittivity": 2.24, "ionic_permittivity": 2.88, "refractive_index": 1.5, "principal_refractive_indices": [1.42, 1.53, 1.541], "birefringence": 0.121, "reflectance_below_the_gap": 0.04, "electronic_polarisability_Å3_per_formula_unit": 10.7, "static_permittivity_tensor": [[5.89, -0.08, 0], [-0.08, 5.69, -0.04], [0, -0.04, 3.77]], "electronic_permittivity_tensor": [[2.35, -0.01, -0.01], [-0.01, 2.36, -0.01], [-0.01, -0.01, 2.02]], "born_charges_e": [{"site": "Ca", "mean": 2.48, "tensor": [[2.52, 0.01, 0.07], [-0.06, 2.54, -0.07], [0, -0.04, 2.37]]}, {"site": "B1", "mean": 2.46, "tensor": [[2.74, -0.06, -0.12], [0.28, 2.3, -0.01], [-0.07, -0.15, 2.34]]}, {"site": "B2", "mean": 2.05, "tensor": [[2.7, -0.38, -0.32], [-0.13, 2.66, -0.16], [-0.32, -0.21, 0.79]]}, {"site": "B3", "mean": 2.45, "tensor": [[2.3, 0.02, -0.21], [0.15, 2.82, -0.13], [0.01, -0.1, 2.22]]}, {"site": "B4", "mean": 2.15, "tensor": [[2.81, 0.22, 0.31], [-0.32, 2.86, 0.23], [0.19, 0.32, 0.79]]}, {"site": "O1", "mean": -1.55, "tensor": [[-2.26, 0.2, 0.37], [0.09, -1.57, -0.09], [0.4, -0.09, -0.81]]}, {"site": "O2", "mean": -1.6, "tensor": [[-1.82, -0.25, 0.36], [-0.32, -1.89, 0.31], [0.37, 0.35, -1.11]]}, {"site": "O3", "mean": -1.59, "tensor": [[-2.02, -0.64, -0.31], [-0.56, -1.94, -0.19], [-0.31, -0.22, -0.8]]}, {"site": "O4", "mean": -1.55, "tensor": [[-2.59, 0.52, -0.05], [0.55, -1.52, -0.02], [-0.05, -0.04, -0.54]]}, {"site": "O5", "mean": -1.53, "tensor": [[-1.57, 0.17, 0.04], [0.12, -2.33, 0.11], [-0.01, 0.2, -0.69]]}, {"site": "O6", "mean": -1.58, "tensor": [[-1.43, 0.16, -0.06], [0.24, -2.58, -0.18], [-0.07, -0.24, -0.73]]}, {"site": "F1", "mean": -1.1, "tensor": [[-0.69, 0.02, 0.08], [-0.03, -0.62, 0.1], [0.06, 0.14, -1.98]]}, {"site": "F2", "mean": -1.09, "tensor": [[-0.69, 0, -0.15], [0, -0.73, 0.11], [-0.21, 0.08, -1.86]]}], "infrared_active_frequencies_cm-1": [79, 107, 128, 131, 164, 184, 188, 269, 296, 323, 351, 388, 452, 459, 467, 556, 569, 617, 632, 653, 686, 705, 755, 775, 880, 909, 945, 965, 1022, 1072, 1115, 1175, 1334, 1391, 1422, 1445], "permittivity_that_each_adds": [0.08, 0.01, 0.07, 0.02, 0.24, 0.68, 0.44, 0.25, 0.0, 0.02, 0.01, 0.01, 0.01, 0.01, 0.0, 0.03, 0.02, 0.02, 0.02, 0.01, 0.02, 0.01, 0.08, 0.09, 0.01, 0.08, 0.05, 0.01, 0.07, 0.14, 0.2, 0.0, 0.07, 0.02, 0.08, 0.01], "other_optical_frequencies_cm-1": [43, 50, 88, 97, 110, 118, 136, 160, 183, 187, 262, 300, 323, 348, 386, 452, 458, 466, 553, 567, 617, 633, 654, 695, 710, 763, 796, 834, 930, 949, 956, 1022, 1077, 1116, 1176, 1331, 1394, 1418, 1450], "highest_polar_longitudinal_frequency_cm-1": 1529}, "structure": {"cell": {"a": 6.465, "b": 6.485, "c": 8.766, "alpha": 98.56, "beta": 98.55, "gamma": 119.53}, "sites": [["Ca", "2i", 0.1298, 0.3847, 0.2566], ["B", "2i", 0.0101, 0.2506, 0.8174], ["B", "2i", 0.2738, 0.1205, 0.7223], ["B", "2i", 0.3367, 0.5108, 0.693], ["B", "2i", 0.4488, 0.0407, 0.2638], ["O", "2i", 0.0532, 0.0578, 0.7538], ["O", "2i", 0.1633, 0.4803, 0.7841], ["O", "2i", 0.2439, 0.8158, 0.2371], ["O", "2i", 0.3231, 0.9363, 0.7118], ["O", "2i", 0.4278, 0.3442, 0.7022], ["O", "2i", 0.4425, 0.2471, 0.266], ["F", "2i", 0.0607, 0.2832, 0.9904], ["F", "2i", 0.2138, 0.4548, 0.5237]], "relaxed_in": "r²SCAN", "starting_structure": "a calculated one from the Open Quantum Materials Database"}, "ground_state": {"method": "r²SCAN", "program": "dft", "energy_above_hull_meV_per_atom": 1, "magnetic_order": "none"}, "notes_on_the_results": {"notes": ["Of the 2.88 that the ions add to the mean permittivity, 0.68 comes from the vibration at 184 cm⁻¹ (kinetic energy 76% Ca and 15% O), 0.44 from that at 188 cm⁻¹ (59% Ca and 33% O) and 0.25 from that at 269 cm⁻¹ (69% Ca and 23% O). The lowest vibration that adds 0.1 or more is at 164 cm⁻¹ (62% O, 20% Ca and 13% F), and adds 0.24. The polar vibrations' mean frequency, weighted by what each adds and taken over inverse squares, is 231 cm⁻¹. That leaves out those under 128 cm⁻¹, which together add only 0.09.", "The lowest optical vibration's kinetic energy is 59% O, 21% B and 19% Ca, and the highest one's 68% B and 32% O.", "The structure's symmetry forbids piezoelectricity."]}, "run_times": {"this_property": ["r²SCAN DFPT Γ-point phonons, permittivity and Born charges with their ground state (26 atoms, 48 k-points, further k-points of its own for the field's response): 71 s on 16 vCPUs (AMD EPYC)."]}}